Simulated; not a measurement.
{"film": "amorphous InGaZnO₄", "defect": "one H in an oxygen vacancy", "method": "Plane-wave PAW DFT in VASP 6.6.1, with the potentials In_d, Ga_d_GW, Zn, O and H, at 450 eV, in a periodic amorphous cell of about 72 metal atoms, made self-consistent at the one k-point (¼, ¼, ¼). Each run begins with a rough one in PBEsol, which in a charged cell gives a BRMIX warning, as it starts from neutral atoms. Every run is a single point at a structure that r²SCAN relaxed in our DFT code, in a cell that a learned potential had quenched. A defect's structure is a minimum from a search about one site. It needn't be the lowest there, nor its charge the stable one. The cell has one defect for about 100 O, and a uniform background cancels any charge. Its O are matched to the perfect film's by the least movement, which also names any vacant site, and a distance from the defect is from the nearest of that site and its H. r²SCAN and LAK are meta-GGAs, and HSE06 is a screened hybrid. A quadrupole coupling, as NMR sees it, is C_Q = eQV_zz/h, where V_zz is the largest principal value in size of the electric field gradient at the nucleus, with the atoms at rest and no spin. η is that tensor's asymmetry, from 0 to 1, and near 1 the sign of C_Q means little. Q is 2.85783 for ²H, −25.58 for ¹⁷O, 772 for ¹¹⁵In, 107 for ⁷¹Ga and 122 for ⁶⁷Zn, in mb (Pyykkö, Mol. Phys. 116, 1328, 2018), the last good to 8%. The cores are frozen, so their polarisation is left out. The atoms described are any H, any hydroxyl's O, the nearest metal to any H on metal and, where electrons are trapped, the nearby metal or pair of metals whose spheres gain most s electrons in r²SCAN. Beside an H, those must also match the metals that hold the electrons in our DFT code. If that leaves no O or no metal, the most changed one is added, which is that within 4 Å whose 1s level the defect moves most, up or down. In, Ga and Zn count as bonded to O within 2.65, 2.35 and 2.5 Å, and to H within 2.45, 2.2 and 2.25, and H to O within 1.3.", "film's_making": "The film is modelled by 8 cubic, periodic and stoichiometric cells of 168 atoms, with no surface and no hydrogen of their own. A learned potential cooled each from a melt, at 10 K/ps from 1,900 to 700 K, at no pressure. r²SCAN relaxed the cells to zero pressure, though a cube keeps a shear stress of about 1 GPa, and aged them: it put a vacancy (neutral, and +2) or a proton at each O, or a hydride beside each metal atom, relaxed, undid that and relaxed again, and kept any form that was over 0.04 eV lower with no O–O or metal–metal bond. A wider search can still find lower ones. A sputtered or ALD film isn't made so, and its structure may differ.", "known_errors": "Against PySCF's r²SCAN with all electrons in 11 small molecules, the gradients at In, Ga and Zn were on average 10 to 12% too small with the usual potentials, and 2 to 4% with semicore ones, which free the next s and p shells. With either they were about 4% too small at O, and 3% too large at H. In four cells of amorphous InGaZnO₄, semicore potentials raised In's by 10%, Ga's by 9% and Zn's by 4%. No value here is corrected for that. In five defects' cells with the usual potentials, a cutoff of 600 eV or four k-points moved an element's in r²SCAN by under 1% on average. No larger cell was tried, and no second code has repeated a film.", "lab_check": "Against seven measured couplings of Zn, Ga and O in crystalline oxides and hydroxides, r²SCAN's median miss was 20%, which misses our bar of 15%, LAK's 20% and HSE06's 18%. r²SCAN's were 20 to 26% too small at three Ga, 43% at the one Zn, and up to 17% too large at three O. With semicore potentials, which we tried afterwards, its median miss was 18%. We found none at In or H, or in a film.", "series": "Quadrupole couplings: single H atoms in oxygen vacancies in amorphous InGaZnO₄", "cell": {"name": "cell 3, site 72", "atoms_with_no_defect": "In24 Ga24 Zn24 O96", "side_Å": 12.92, "film's_density_g/cm³": 5.84}, "charge": "−1", "hydrogen_is": "H on metal", "metals_about_the_vacant_site_in_the_perfect_film": "In2GaZn", "atoms_within_4_Å_of_the_defect_or_described_below,_by_their_numbers_in_this_cell,_xyz_in_Å": "the vacant site: -3.30 -1.98 1.75; H 167: 0.00 0.00 0.00; In 15: -3.11 -1.88 0.18; Zn 63: -0.13 0.25 -1.61; In 13: -3.97 -3.82 2.20; O 165: -1.92 -0.50 1.37; In 17: 0.29 -0.69 1.94; Zn 60: -2.90 -0.21 3.05; Zn 50: 2.41 0.04 -0.67; O 124: 1.19 1.91 -1.39; O 88: 2.26 -1.11 0.93; O 80: 1.48 -0.75 -2.18; Ga 30: -2.49 1.11 0.65; O 116: -5.71 -0.75 0.91; O 131: -4.42 -0.55 4.04; O 126: -2.09 -3.46 3.97; O 100: 0.66 1.40 2.53; O 164: -1.60 2.53 0.02; O 160: -1.56 -2.32 -1.19; O 102: -4.79 -2.55 -0.88; O 92: -0.14 -2.73 1.63; O 78: -5.25 -3.41 3.85; Ga 25: 0.10 3.18 -0.65; Ga 47: -6.22 -2.43 0.30; O 82: -1.46 0.99 -2.79; Zn 67: -0.18 -3.32 -0.20; O 94: -3.43 0.25 -0.72; O 104: -6.17 -3.88 1.44; O 141: -1.15 -0.30 3.89; Ga 31: -0.60 -3.89 2.93; O 139: -3.31 1.65 2.26; O 86: -3.66 -5.51 0.74; Zn 64: -1.51 -1.90 5.05; In 14: 6.36 -0.37 2.76", "about_this_form": ["Its H is bonded as at charge +1, and metals nearby trap the two further electrons. Except in Ga-rich films with no In, such forms nearly always lie over their site's form at +1 in HSE06, even with the Fermi level at the conduction edge."], "nuclei": [{"nucleus": "²H of atom 167", "is": "an H on metal", "neighbours_(and_how_many_O_each_metal_has)": "Zn at 1.64 Å (3 O), In at 2.08 Å (6 O); nearest O at 2.41 and 2.65 Å", "C_Q_MHz": {"r²SCAN": 0.071, "LAK": 0.074, "HSE06": 0.073}, "η": {"r²SCAN": 0.06, "LAK": 0.07, "HSE06": 0.06}}, {"nucleus": "¹⁷O of atom 80", "is": "the most changed O within 4 Å", "neighbours_(and_how_many_O_each_metal_has)": "Zn at 1.95 Å (4 O), Zn at 1.98 Å (3 O), In at 2.08 Å (5 O), Zn at 2.23 Å (5 O)", "from_the_defect_Å": 2.74, "in_the_perfect_film": "Zn at 1.90 Å (4 O), Zn at 1.93 Å (5 O), In at 2.05 Å (5 O)", "moved_from_there_Å": 0.72, "in_the_perfect_film_in_r²SCAN": {"C_Q_MHz": 5.05, "η": 0.66}, "C_Q_MHz": {"r²SCAN": 2.24, "LAK": 2.17, "HSE06": 2.34}, "η": {"r²SCAN": 0.65, "LAK": 0.53, "HSE06": 0.78}}, {"nucleus": "⁶⁷Zn of atom 63", "is": "the nearest metal to an H on metal", "neighbours": "O at 1.92, 1.98 and 2.14 Å; H at 1.64 Å; nearest metal Zn at 2.72 Å", "from_the_defect_Å": 1.64, "in_the_perfect_film": "O at 1.90, 1.94, 2.05 and 2.10 Å; nearest metal Zn at 2.89 Å", "moved_from_there_Å": 0.2, "in_the_perfect_film_in_r²SCAN": {"C_Q_MHz": -21.2, "η": 0.66}, "C_Q_MHz": {"r²SCAN": 22.5, "LAK": 23.2, "HSE06": 23.4}, "η": {"r²SCAN": 0.95, "LAK": 0.93, "HSE06": 0.95}}, {"nucleus": "¹¹⁵In of atom 13", "is": "a metal with a share of the trapped electrons", "neighbours": "O at 2.13, 2.26, 2.32, 2.33 and 2.60 Å; nearest metal In at 2.93 Å", "from_the_defect_Å": 2.01, "in_the_perfect_film": "O at 2.08, 2.08, 2.13, 2.27, 2.30 and 2.45 Å; nearest metal Zn at 3.19 Å", "moved_from_there_Å": 0.24, "s_electrons_gained_in_r²SCAN": 0.14, "in_the_perfect_film_in_r²SCAN": {"C_Q_MHz": 236, "η": 0.35}, "C_Q_MHz": {"r²SCAN": -271, "LAK": -286, "HSE06": -290}, "η": {"r²SCAN": 0.82, "LAK": 0.78, "HSE06": 0.81}}, {"nucleus": "¹¹⁵In of atom 15", "is": "a metal with a share of the trapped electrons", "neighbours": "O at 2.10, 2.12, 2.18 and 2.34 Å; nearest metal In at 2.93 Å", "from_the_defect_Å": 1.58, "in_the_perfect_film": "O at 2.02, 2.04, 2.06, 2.11 and 2.55 Å; nearest metal Ga at 3.00 Å", "moved_from_there_Å": 0.49, "s_electrons_gained_in_r²SCAN": 0.07, "in_the_perfect_film_in_r²SCAN": {"C_Q_MHz": -122, "η": 0.5}, "C_Q_MHz": {"r²SCAN": 245, "LAK": 249, "HSE06": 258}, "η": {"r²SCAN": 0.34, "LAK": 0.25, "HSE06": 0.3}}], "other_atoms_within_4_Å": {"columns": "the atom (and its neighbours), its distance from the defect in Å, C_Q in MHz in the perfect film in r²SCAN, the same here in r²SCAN, LAK and HSE06, and η here in r²SCAN", "rows": ["O 165 (In2GaZn) 2.06 2.85 1.85 1.77 1.95 0.40", "In 17 (6 O and 1 H, was 6 O) 2.08 128 -145 -144 -152 0.79", "Zn 60 (4 O) 2.23 17.8 30.4 30.8 30.9 0.94", "Zn 50 (4 O, was 5 O) 2.50 40.3 35.6 36.3 36.1 0.56", "O 124 (InGaZn2) 2.65 3.95 3.70 3.43 3.92 0.93", "O 88 (In2Zn2) 2.68 -3.34 -2.50 -2.40 -2.68 1.00", "Ga 30 (4 O) 2.81 16.9 24.5 24.4 25.0 0.57", "O 116 (InGaZn) 2.84 5.25 4.06 3.82 4.24 0.28", "O 131 (In3Zn, was In2Zn2) 2.92 2.49 -2.37 -2.24 -2.47 0.57", "O 126 (InGaZn2) 2.92 1.84 2.07 2.01 2.16 0.53", "O 100 (In2Ga) 2.96 5.88 6.07 5.66 6.30 0.33", "O 164 (Ga3) 2.99 5.02 5.78 5.38 5.99 0.33", "O 160 (InGaZn) 3.04 5.20 4.12 3.82 4.31 0.79", "O 102 (InGaZn) 3.08 5.06 4.74 4.41 4.96 0.35", "O 92 (InGaZn) 3.18 5.50 5.74 5.39 5.95 0.29", "O 78 (In3Zn) 3.20 1.16 1.41 1.28 1.49 0.42", "Ga 25 (4 O) 3.24 24.6 25.0 25.2 26.0 0.28", "Ga 47 (4 O) 3.29 11.0 -11.7 -11.7 -12.1 0.66", "O 82 (Ga2Zn) 3.30 5.26 5.50 5.16 5.69 0.39", "Zn 67 (4 O) 3.33 17.7 18.8 19.1 19.0 0.20", "O 94 (InGa2Zn) 3.33 3.35 3.14 3.02 3.24 0.70", "O 104 (In2GaZn) 3.46 -2.04 -2.28 -2.21 -2.35 0.58", "O 141 (InGaZn2) 3.46 -2.95 -3.91 -3.73 -3.99 0.71", "Ga 31 (4 O) 3.51 -12.9 -10.8 -10.9 -11.5 0.84", "O 139 (GaZn3) 3.66 -3.90 -3.62 -3.48 -3.74 0.67", "O 86 (In2Ga) 3.69 4.42 -3.80 -3.68 -3.87 0.95", "Zn 64 (4 O, was 5 O) 3.74 10.5 18.0 18.4 18.3 0.96", "In 14 (6 O, was 5 O) 3.77 306 274 272 288 0.29"]}, "run_times": ["r²SCAN ground state, with core levels and field gradients, in VASP, 2 runs (168 atoms): 440 to 733 s each on 16 vCPUs (AMD EPYC, Intel Xeon).", "LAK ground state, with core levels and field gradients, in VASP (168 atoms): 588 s on 16 vCPUs (Intel Xeon).", "HSE06 ground state, with core levels and field gradients, in VASP (168 atoms): 2,795 s on 16 vCPUs (AMD EPYC)."]}